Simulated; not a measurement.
{"formula": "MgCl2·4H2O", "space_group": "Pbcn", "property": "relaxed structure and formation energy", "method": {"name": "r²SCAN+rVV10", "program": "dft", "known_error": "On molecular and organic crystals with hydrogen in our tests, none with a Hubbard U, it put 14 formation energies 0.1 eV per atom below their measured enthalpies, and made volumes 5% too small, on average. Its competing phases and elements may have used any of our builds. Put on one zero, their energies agreed within 0.13 meV per atom in nine of ten, but about one magnetic run in fifty ended in another state."}, "notes": ["The hull is built from a list of measured and predicted phases of these elements, in the same method. Most of those were relaxed by a learned potential and then loosely by DFT, which in a few left the potential's cell as it was.", "The formation energy leaves out zero-point energy, which matters with so much hydrogen.", "The cohesive energy is relative to free atoms, and not to free molecules.", "A label such as O1 counts that element's sites, in the structure's order.", "The formation energy is relative to hcp Mg, O₂ molecules, H₂ molecules and Cl₂ molecules.", "Another structure of this formula may hold other molecules, as an isomer does, and then isn't a form of the same compound.", "In a crystal of molecules, the gap in r²SCAN+rVV10 was typically 35 to 45% narrower than by G₀W₀ in our tests."], "values": {"formation_energy_eV_per_atom": -1.354, "energy_above_hull_meV_per_atom": 0, "cohesive_energy_eV_per_atom": 3.66, "band_gap_eV": 5.98, "gap_is_direct": true, "least_direct_gap_eV": 5.98, "density_g_per_cm3": 1.76, "volume_Å3_per_atom": 10.49, "magnetic_order": "none", "dimensions_of_bonding": 0, "is_polar": false, "nearest_neighbours_Å": {"O–H": 0.97, "Mg–O": 2.04, "H–Cl": 2.18}, "neighbours": {"Mg": "4 O (2 at 2.04 and 2 at 2.05 Å) and 2 Cl at 2.54 Å [MgO₄Cl₂ octahedron]", "O1, O2 and O3": "2 H at 0.97 to 0.98 Å (104 to 105° apart) and 1 Mg at 2.04 to 2.05 Å", "H1, H2, H3 and H4": "1 O at 0.97 to 0.98 Å, facing 1 Cl at 2.18 to 2.22 Å (O–H···Cl 165 to 173°)", "Cl": "4 H (2 at 2.18 and 2 at 2.22 Å) (bonded to other atoms) and 1 Mg at 2.54 Å"}, "lowest_mixture_of_other_formulas": [{"formula": "MgCl2·6H2O", "space_group": "C2/m", "share_of_atoms": 0.7, "formation_energy_eV_per_atom": -1.277, "structure_is_from": "the Materials Project"}, {"formula": "MgCl2·2H2O", "space_group": "C2/m", "share_of_atoms": 0.3, "formation_energy_eV_per_atom": -1.512, "structure_is_from": "the Materials Project"}], "energy_above_that_mixture_meV_per_atom": -7}, "measured": ["Measured at 200 K: a = 7.256 Å, b = 8.429 Å and c = 11.041 Å (Schmidt et al., Acta Crystallographica C, 2011; COD 2018339). The relaxed volume is 6.8% smaller. In the measured cell, the relaxed fractional coordinates put every atom within 0.23 Å of its measured place.", "Measured: formation enthalpy -1893 kJ/mol for MgCl2(H2O)4 (single crystal).", "Measured: volume 11.25 Å³/atom (200 K, diffraction)."], "structure": {"cell": {"a": 6.894, "b": 8.306, "c": 10.995}, "sites": [["Mg", "4c", 0, 0.1241, 0.25], ["O", "4c", 0, 0.3708, 0.25], ["O", "4c", 0, 0.8774, 0.25], ["O", "8d", 0.2136, 0.1244, 0.1217], ["H", "8d", 0.0712, 0.1938, 0.8046], ["H", "8d", 0.07, 0.4419, 0.3053], ["H", "8d", 0.2257, 0.2166, 0.0673], ["H", "8d", 0.2291, 0.0321, 0.0678], ["Cl", "8d", 0.235, 0.3762, 0.9104]], "relaxed_in": "r²SCAN+rVV10", "before_relaxation": {"source": "a measured one from the Crystallography Open Database", "space_group": "Pbcn", "cell": {"a": 7.256, "b": 8.429, "c": 11.041}, "sites": [["Mg", "4c", 0, 0.1235, 0.25], ["O", "4c", 0, 0.3676, 0.25], ["O", "4c", 0, 0.8792, 0.25], ["O", "8d", 0.1907, 0.124, 0.1127], ["H", "8d", 0.0625, 0.1751, 0.7918], ["H", "8d", 0.0621, 0.4246, 0.2937], ["H", "8d", 0.2, 0.2018, 0.0687], ["H", "8d", 0.2108, 0.0425, 0.0681], ["Cl", "8d", 0.2341, 0.3771, 0.9012]]}}, "notes_on_the_results": {"notes": ["DFT reaches this structure both by itself and after a learned potential has taken the relaxation's first steps. No distortion of lower symmetry was looked for, except any that an order of spins or orbitals brings, so the crystal may be unstable against one.", "Its volume ends 7% smaller than in the measured structure from which it began. The calculation leaves out thermal and zero-point expansion.", "The strongest bonds, judged by their lengths, form separate MgO₄H₈Cl₂ groups, and the shortest contact between those is H–Cl at 2.18 Å. Between atoms other than H it is O–Cl at 3.13 Å.", "Another structure of this formula, in space group P2_1/c, is level with the crystal, and has nearly the same volume.", "The relaxed crystal is itself among the listed phases, one from the Materials Project, and the Materials Project or the COD lists a sample in its space group.", "No moments survive from a start with parallel spins.", "The band gap is direct, at Γ. The valence bands are as high at a point near k = (0, 0.17, 0), to within 0.01 eV. Here k is in the reciprocal axes of the conventional cell."]}, "run_times": {"relaxation_and_ground_state": ["The learned potential PET-MAD, first guess at the structure, which DFT may not use (60 atoms): 21 s on 4 vCPUs (AMD EPYC).", "r²SCAN+rVV10 single point, 2 runs (60 atoms, 18 k-points, spin-polarised): 10 to 11 s each on 16 vCPUs (AMD EPYC).", "r²SCAN+rVV10 relaxation, 4 runs (60 atoms): from 13 s (12 k-points, 7 steps) to 17 s (18 k-points, 8 steps) on 16 vCPUs (AMD EPYC), summing to 58 s.", "r²SCAN+rVV10 single point with band energies, 3 runs (60 atoms, 24 k-points): from 11 s (bands at 7 k-points) to 20 s (bands at 54 k-points) on 16 vCPUs (AMD EPYC), summing to 44 s.", "Together these used 34 vCPU-minutes."]}}